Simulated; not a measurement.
{"formula": "LaYCu2Ge2", "space_group": "P-3m1", "property": "electric field gradients and quadrupole couplings", "method": {"name": "r²SCAN", "program": "dft", "known_error": "In our tests on 74 crystals, 83 quadrupole couplings of various elements lay typically 10% from the measured ones, and within 25% four times in five, though small ones can be far off."}, "notes": ["The gradients are for atoms at rest. Vzz is the tensor's principal value of largest size. A coupling is the size of eQVzz/h, for the isotope's tabulated quadrupole moment Q (Stone, IAEA, INDC(NDS)-0833, 2021)."], "caution": "Some of these results are doubtful; see the notes after them.", "structure": {"cell": {"a": 4.245, "c": 7.882}, "sites": [["La", "1a", 0, 0, 0], ["Y", "1b", 0, 0, 0.5], ["Cu", "2d", "1/3", "2/3", 0.2737], ["Ge", "2d", "1/3", "2/3", 0.7367]], "relaxed_in": "r²SCAN", "starting_structure": "a calculated one from the Alexandria database"}, "values": {"sites": {"La": {"Vzz_1e21_V_per_m2": -3.31, "asymmetry": 0.0, "isotope": "139La", "quadrupole_coupling_size_MHz": 16.5, "highest_NQR_line_MHz": 3.53}, "Y": {"Vzz_1e21_V_per_m2": -0.66, "asymmetry": 0.0}, "Cu": {"Vzz_1e21_V_per_m2": 7.55, "asymmetry": 0.0, "Vzz_axis": "along c", "isotope": "63Cu", "quadrupole_coupling_size_MHz": 40.2, "highest_NQR_line_MHz": 20.1}, "Ge": {"Vzz_1e21_V_per_m2": -0.54, "asymmetry": 0.0, "isotope": "73Ge", "quadrupole_coupling_size_MHz": 2.57, "highest_NQR_line_MHz": 0.428}}}, "ground_state": {"method": "r²SCAN", "program": "dft", "energy_above_hull_meV_per_atom": 0, "magnetic_order": "none"}, "notes_on_the_results": {"notes": ["By Löwdin's projections, Cu's d orbitals hold 9.70 electrons, and dxy + dx²−y² − (dxz + dyz)/2 − dz² is −0.05, with z along the axis of Vzz. These counts move charge from anions to cations, so they compare only between sites with like neighbours, and to about 0.03 electron. A positive imbalance makes Vzz more positive, but uneven p orbitals, which aren't counted, often outweigh it.", "At La, Y and Ge, a coarser mesh of k-points may change the gradient by up to a quarter, or by 0.04 × 10²¹ V/m² where it is small."]}, "run_times": {"this_property": ["r²SCAN single point with electric field gradients (6 atoms, 3,993 k-points): 21 s on 16 vCPUs (AMD EPYC).", "r²SCAN single point with electric field gradients (6 atoms, 1,800 k-points): 31 s on 4 vCPUs (AMD EPYC).", "r²SCAN single point (6 atoms, 972 k-points): 26 s on 4 vCPUs (AMD EPYC).", "Together these used 9.4 vCPU-minutes."]}}